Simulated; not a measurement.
{"property": "core-level binding energies and their shifts (XPS)", "surface": "bare NiSi(010), in the setting Pnma, whose b is the shortest axis", "species": "SiH4 (silane), after a reaction on the surface. It is split into SiH3 (bonded to the surface's Ni and Si) and H (bonded to the surface's Si). Within the adsorbate 1 Si–H bond opened.", "structure_from": "r²SCAN+rVV10 in our DFT code relaxed it, after a search with a learned potential. That search was for the whole adsorbate and met this product on the way, so other products may lie lower, and the barrier to it wasn't calculated. In that functional it lies at -1.75 eV from the clean slab and the free adsorbate.", "series": ["Core levels of the products of the adsorption of the hydrides of Si, P, S and Cl on bare NiSi(010), in the setting Pnma, whose b is the shortest axis, changing the element", "Core levels of the products of the adsorption of the chlorosilanes on bare NiSi(010), in the setting Pnma, whose b is the shortest axis, changing the number of Cl", "Core levels of the products of the adsorption of the methylsilanes on bare NiSi(010), in the setting Pnma, whose b is the shortest axis, changing the number of methyl groups", "Core levels of the products of the adsorption of the dimethylaminosilanes on bare NiSi(010), in the setting Pnma, whose b is the shortest axis, changing the number of amino groups", "Core levels of the products of the adsorption of SiHx on bare NiSi(010), in the setting Pnma, whose b is the shortest axis, changing the number of H", "Core levels of the products of the adsorption of the compounds SiX4 on bare NiSi(010), in the setting Pnma, whose b is the shortest axis, changing the ligands", "Core levels of the products of the adsorption of the compounds MH4 on bare NiSi(010), in the setting Pnma, whose b is the shortest axis, changing the central atom M", "Core levels of the products of the adsorption of SiH4 on bare silicides and aluminides, changing the compound"], "slab": "The slab was cut from the bulk crystal, with 5 atomic layers. The lowest 2 are held at the bulk's places. Here its cell has 40 Ni, 41 Si and 4 H in all, on 1.13 nm², which makes 0.89 of the added species per nm². This five-layer slab takes a (1×2) distortion of up to 0.5 Å, which is calculated and not a measured one, and an adsorbate can change it. The clean face is metastable, as a rearranged form of a slab of 80 atoms lies about 0.1 eV lower in r²SCAN+rVV10.", "definition": "A binding energy is the energy that takes one electron out of that atom's core shell, with the other electrons relaxed and the nuclei held, as in the main line of an X-ray photoelectron spectrum (XPS). It counts from the Fermi level. For a shift from a gas, the clean face's work function is added. A shift is this line less the other, so that a positive one is a higher binding energy. Its initial-state part is the change in the depth of the shell's Kohn–Sham level without a hole, and its final-state part is the rest, which is negative where the hole is better screened. Satellites, multiplets and vibrations are left out.", "method": "Plane-wave PAW DFT in VASP 6.6.1, in r²SCAN, RPBE and PBEsol, all on that one structure, with a cutoff of 450 eV, real-space projectors, Gaussian smearing of 0.15 eV, a shifted 3×3 mesh, and the Coulomb kernel cut off across the vacuum. The PAW files are Ni, Si_GW and H. Each energy is the difference of two self-consistent total energies, with and without the hole (ΔSCF). The hole is spherical and has no spin, and the rest of the core is frozen. The runs have no spin. The electron goes to the Fermi level. Our own classical correction, for a charge and its mirror image with the calculated dipole, takes out the repulsion of the hole's periodic images. Charges are Bader's, from critic2, and count the hole's own. They're only a rough guide to a shift, since a hole makes its atom's basin swell, and the border between two atoms of one element moves easily. So a species' gain of Bader electrons overstates what the hole draws from the slab, most of all where its atom is bonded to the surface. A bond here is a distance within about 0.4 Å of the sum of two covalent radii. For H that is 0.3 Å, so a line's fragment may be named without an H that bridges to the surface.", "scale": "The calculation gives only differences, so each functional is made to match one measured line of each element, which no shift depends on: Si 2p3/2 at 107.1 eV in SiH4 gas (our estimate from the 107.3 eV that Ozaki et al., 2016 give for Si 2p, which we take for the doublet's centre); Ni 2p3/2 at 852.8 eV from the Fermi level in NiAl (as given by Hsu et al., 1988).", "known_errors": "Our lab check was on faces of metals, clean and with atoms or small molecules. r²SCAN missed 19 measured shifts of the substrate's own top atoms by 0.07 eV on average, or 20% of their mean size (RPBE by 0.06 eV and PBEsol by 0.06 eV), and by 0.1 at most, and had the right sign in 15 of the 15 of 0.2 eV or more. It missed 34 binding energies by 0.20 eV on average, or 0.05% (RPBE by 0.26 eV and PBEsol by 0.27 eV), and by 0.7 at most. In a change of those from one species or surface to another it missed by 0.29 eV, or 23% of the changes' mean size. That met our own marks. It had no case like this one, with such a species on this sort of substrate, so these values' errors may be larger. The scale of Ni is set in a metallic crystal, and carries over to other materials less well. On such scales r²SCAN's binding energies of gases were off from measurements by -0.1 to +0.1 eV for Sn, -1.2 to -0.3 eV for Ti, -1.1 to -0.3 eV for Cr, +0.3 to +0.4 eV for Fe and +0.2 to +0.9 eV for Co (at most 0.3%), and no other element was tested. A distance between such a line and another element's has that error too, and shifts between like compounds should be surer. On the molecules by which we chose the PAW files, r²SCAN's shifts differed on average from those of all-electron PySCF, whose whole core relaxes, by 0.18 eV for Si (7%; 6 molecules; 0.11 eV in the final-state part alone) and 0.08 eV for Ni (8%; 3 molecules; 0.23 eV in the final-state part alone). In tests on Al, Cu or Ru, a line moved by 0.02 eV on average and 0.07 at most with the holes twice as far apart, at the same coverage (6 holes, in PBEsol); by 0.01 eV on average and 0.02 at most with a finer k-mesh (6 holes, in PBEsol); by 0.04 eV on average and 0.14 at most with a cutoff of 600 eV and exact projectors (6 holes, in r²SCAN). At the top of a tall species the holes' distance moved one by 0.11 eV. No thicker slab of a metal was tested. No shift of a surface species from a free molecule was checked against measurements, and such a one also has the error of the face's vacuum level. The lines are for this coverage, and include the field of the species in the other cells. In three PBEsol tests outside metals, a quarter of the coverage moved a line by 0.14 to 0.37 eV, or 14 to 27% of the species' change to the vacuum level. A line also depends on its structure: bonds 0.02 Å shorter moved one molecule's Hf 4f by 0.22 eV.", "substrate": {"about": "Its own lines are of a hole in a supercell of 96 atoms of the bulk crystal, at the slab's calculated lattice. The scales' crystals have lattices of their own, so even a pure metal's line can differ a little from the one that sets its scale.", "binding_energy_eV": {"Ni 2p3/2": {"r²SCAN": 853.74, "RPBE": 853.68, "PBEsol": 853.66}, "Si 2p3/2": {"r²SCAN": 99.57, "RPBE": 99.68, "PBEsol": 99.77}}, "clean_face's_work_function_eV": {"r²SCAN": 4.72, "RPBE": 4.54, "PBEsol": 4.73}, "work_function_with_the_species_in_r²SCAN_eV": 4.53}, "lines": [{"line": "Si 2p3/2", "atom": "Si1", "which_is": "Si in SiH3, bonded to 3 H, and to 2 Ni and Si of the surface", "atoms_like_it_with_itself": 1, "bond_lengths_ang": {"H": [1.49, 1.6, 1.65], "surface Ni": [2.31, 2.5], "surface Si": [2.33]}, "height_over_the_clean_face's_outermost_heavy_atom_ang": 1.7, "binding_energy_eV": {"r²SCAN": 100.14, "RPBE": 100.15, "PBEsol": 100.18}, "shifts": [{"from": "the substrate's own line", "eV": {"r²SCAN": 0.58, "RPBE": 0.47, "PBEsol": 0.41}, "initial-state_part_in_r²SCAN_eV": 0.16, "final-state_part_in_r²SCAN_eV": 0.42}, {"from": "free SiH4's Si bonded to 4 H", "eV": {"r²SCAN": -2.24, "RPBE": -2.42, "PBEsol": -2.19}, "initial-state_part_in_r²SCAN_eV": 1.42, "final-state_part_in_r²SCAN_eV": -3.66}], "in_r²SCAN": {"bader_charge_without_and_with_the_hole_e": [1.62, 0.37], "species'_gain_of_bader_electrons_with_the_hole": 1.21, "correction_for_the_hole's_images_already_included_eV": -0.01}}, {"line": "Ni 2p3/2", "atom": "Ni2", "which_is": "surface Ni bonded to H and 4 Si, and to Si of the species", "atoms_like_it_with_itself": 1, "bond_lengths_ang": {"H": [1.66], "Si": [2.25, 2.27, 2.32, 2.42], "species Si": [2.5]}, "height_over_the_clean_face's_outermost_heavy_atom_ang": 0.1, "binding_energy_eV": {"r²SCAN": 853.23, "RPBE": 853.19, "PBEsol": 853.19}, "shifts": [{"from": "the substrate's own line", "eV": {"r²SCAN": -0.51, "RPBE": -0.49, "PBEsol": -0.47}, "initial-state_part_in_r²SCAN_eV": -0.5, "final-state_part_in_r²SCAN_eV": -0.01}], "in_r²SCAN": {"bader_charge_without_and_with_the_hole_e": [-0.4, -0.01], "correction_for_the_hole's_images_already_included_eV": 0.0}}, {"line": "Si 2p3/2", "atom": "Si3", "which_is": "surface Si bonded to 4 Ni and Si, and to Si of the species", "atoms_like_it_with_itself": 1, "bond_lengths_ang": {"Ni": [2.28, 2.34, 2.39, 2.65], "Si": [2.48], "species Si": [2.33]}, "height_over_the_clean_face's_outermost_heavy_atom_ang": 0.1, "binding_energy_eV": {"r²SCAN": 99.23, "RPBE": 99.33, "PBEsol": 99.46}, "shifts": [{"from": "the substrate's own line", "eV": {"r²SCAN": -0.33, "RPBE": -0.34, "PBEsol": -0.3}, "initial-state_part_in_r²SCAN_eV": -0.27, "final-state_part_in_r²SCAN_eV": -0.06}], "in_r²SCAN": {"bader_charge_without_and_with_the_hole_e": [0.3, -0.77], "correction_for_the_hole's_images_already_included_eV": 0.0}}, {"line": "Si 2p3/2", "atom": "Si4", "which_is": "surface Si bonded to H, 4 Ni and Si", "atoms_like_it_with_itself": 1, "bond_lengths_ang": {"H": [1.5], "Ni": [2.27, 2.39, 2.45, 2.45], "Si": [2.47]}, "height_over_the_clean_face's_outermost_heavy_atom_ang": 0.1, "binding_energy_eV": {"r²SCAN": 99.17, "RPBE": 99.26, "PBEsol": 99.36}, "shifts": [{"from": "the substrate's own line", "eV": {"r²SCAN": -0.4, "RPBE": -0.41, "PBEsol": -0.4}, "initial-state_part_in_r²SCAN_eV": -0.49, "final-state_part_in_r²SCAN_eV": 0.09}], "in_r²SCAN": {"bader_charge_without_and_with_the_hole_e": [0.84, -0.07], "correction_for_the_hole's_images_already_included_eV": 0.0}}, {"line": "Ni 2p3/2", "atom": "Ni5", "which_is": "surface Ni bonded to H and 5 Si, and to Si of the species", "atoms_like_it_with_itself": 1, "bond_lengths_ang": {"H": [1.6], "Si": [2.32, 2.38, 2.47, 2.63, 2.65], "species Si": [2.31]}, "height_over_the_clean_face's_outermost_heavy_atom_ang": 0.2, "binding_energy_eV": {"r²SCAN": 853.18, "RPBE": 853.15, "PBEsol": 853.16}, "shifts": [{"from": "the substrate's own line", "eV": {"r²SCAN": -0.56, "RPBE": -0.53, "PBEsol": -0.5}, "initial-state_part_in_r²SCAN_eV": -0.35, "final-state_part_in_r²SCAN_eV": -0.21}], "in_r²SCAN": {"bader_charge_without_and_with_the_hole_e": [-0.2, 0.12], "correction_for_the_hole's_images_already_included_eV": 0.0}}], "agreement_of_the_functionals": {"shifts_whose_sign_they_agree_on": 6, "shifts_whose_sign_they_disagree_on": 0, "their_mean_span": "0.09 eV, or 12% of the shifts' mean size"}, "clean_face's_top_atoms'_binding_energies_in_r²SCAN_eV": ["Si bonded to 4 Ni and Si, 0.0 Å deep: 98.99", "Ni bonded to 4 Si, 0.0 Å deep: 852.90", "Si bonded to 5 Ni, 0.0 Å deep: 99.49", "Ni bonded to 5 Si, 0.1 Å deep: 852.82", "Ni bonded to 6 Si, 1.4 Å deep: 853.49", "Si bonded to 6 Ni and Si, 1.7 Å deep: 99.35", "Ni bonded to 6 Si, 2.0 Å deep: 853.55"], "structure": {"about": "In Å, with z along the outward normal. The atoms with lines are numbered, and the rest of the species and the slab's nearest atoms follow.", "cell_ang": [[10.179, 0.0, 0.0], [0.0, 11.095, 0.0], [0.0, 0.0, 20.0]], "atoms": ["Si1 0.00 0.00 0.00", "Ni2 1.84 -0.58 -1.58", "Si3 -1.40 0.93 -1.61", "Si4 1.09 3.47 -1.60", "Ni5 -0.60 -1.60 -1.56", "H 1.60 0.08 -0.08", "H -0.56 -1.55 0.04", "H -0.16 0.20 1.47", "H 1.47 2.88 -0.27", "Si 3.61 0.80 -1.79", "Si 2.86 -1.57 -3.36", "Ni -0.61 4.96 -1.75", "Ni -3.12 -0.56 -1.72", "Si 0.38 0.22 -3.19", "Si 1.28 -2.93 -1.79", "Ni -0.47 2.48 -3.10", "Si -2.12 -1.54 -3.38", "Ni -3.03 1.91 -3.07", "Ni 2.04 1.85 -3.19", "Ni 1.96 5.75 -1.84", "Si 2.91 4.07 -3.15", "Si -1.36 -3.94 -1.73", "Ni -0.45 -3.01 -3.63", "Ni 4.51 -1.32 -1.84", "Si 0.39 5.96 -3.42", "Si -1.42 1.37 -4.92", "Si 1.10 3.01 -4.94", "Ni 1.97 -0.16 -4.97", "Si 6.31 -2.79 -1.75", "Ni -0.59 -0.84 -5.01"]}, "run_times": ["the ground state of a slab in VASP, in PBEsol and then RPBE and then r²SCAN (85 atoms): 1,383 s on 16 vCPUs (AMD EPYC).", "a core hole of a slab in VASP, in PBEsol and then RPBE and then r²SCAN, 5 runs (85 atoms): 1,059 to 3,417 s each on 16 vCPUs (AMD EPYC, Intel Xeon)."]}